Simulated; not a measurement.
{"formula": "Ba2ZnSi2O7", "space_group": "C2/c", "property": "relaxed structure and ground state", "method": {"name": "PBE", "program": "dft", "in_general": "The crystal is relaxed with density functional theory in a plane-wave PAW code, using PBE, a GGA functional, with spin. DFT starts from a learned potential's guess (PET-MAD or PET-OMat) where that lies near the starting structure, and from the starting structure too where the guess goes far. A few collinear magnetic orders are tried wherever a moment survives, and the relaxation keeps the starting symmetry unless such an order lowers it. All this is at 0 K, for perfectly ordered crystals, without zero-point energy, spin–orbit coupling, a Hubbard U or long-range dispersion forces."}, "structure": {"cell": {"a": 8.524, "b": 10.829, "c": 8.538, "beta": 111}, "sites": [["Ba", "8f", 0.2271, 0.0406, 0.4751], ["Zn", "4e", 0, 0.7419, 0.25], ["Si", "8f", 0.1132, 0.281, 0.137], ["O", "4e", 0, 0.3344, 0.25], ["O", "8f", 0.0272, 0.3522, 0.9557], ["O", "8f", 0.1079, 0.1315, 0.1327], ["O", "8f", 0.2004, 0.1569, 0.7665]], "relaxed_in": "PBE", "starting_structure": "a measured one from the Crystallography Open Database", "before_relaxation": {"space_group": "C2/c", "cell": {"a": 8.434, "b": 10.722, "c": 8.436, "beta": 111.3}, "sites": [["Ba", "8f", 0.226, 0.0427, 0.4738], ["Zn", "4e", 0, 0.7414, 0.25], ["Si", "8f", 0.114, 0.2821, 0.137], ["O", "4e", 0, 0.3332, 0.25], ["O", "8f", 0.0284, 0.3528, 0.9561], ["O", "8f", 0.1099, 0.1327, 0.1321], ["O", "8f", 0.1998, 0.1569, 0.7656]]}}, "values": {"volume_Å3_per_atom": 15.33, "density_g_per_cm3": 4.59, "formation_energy_eV_per_atom": -2.741, "band_gap_eV": 4.06, "least_direct_gap_eV": 4.19, "magnetic_order": "none"}, "measured": ["Measured at an unlisted temperature: a = 8.434 Å, b = 10.722 Å, c = 8.436 Å and β = 111.30° (Kaiser and Jeitschko, Zeitschrift für Kristallographie - New Crystal Structures 217, 25, 2002; COD 8100589). The relaxed volume is 3.5% larger. In the measured cell, the relaxed fractional coordinates put every atom within 0.03 Å of its measured place."], "notes_on_the_results": {"notes": ["Relaxed Ba₂ZnSi₂O₇: space group C2/c, 24 atoms in the primitive cell, 15.33 Å³ per atom, 4.59 g/cm³", "Neighbours: Ba has 8 O at 2.70 to 2.97 Å. Zn has 4 O (2 at 1.97 and 2 at 1.99 Å) [ZnO₄ tetrahedron, angles 100 to 118°]. Si has 4 O (1 at 1.62, 2 at 1.65 and 1 at 1.69 Å) [SiO₄ tetrahedron, angles 103 to 117°]. O1 has 2 Si at 1.69 Å (140° apart) and 2 Ba at 2.97 Å. O2 and O4 have 1 Si at 1.65 Å, 1 Zn at 1.97 to 1.99 Å (Si–O–Zn 117 to 118°) and 2 Ba at 2.74 to 2.87 Å. O3 has 1 Si at 1.62 Å and 3 Ba (1 at 2.70, 1 at 2.84 and 1 at 2.90 Å). The shortest Zn–Si distance is 3.10 Å, Si–Si 3.18 Å, Ba–Si 3.41 Å and Ba–Zn 3.90 Å.", "Formation energy: −2.741 eV per atom, from bcc Ba (space group Im-3m), hcp Zn (space group P6_3/mmc), Si (space group Fd-3m) and O₂ molecules.", "Magnetism: no moments survive from a start with parallel spins.", "Band gap (PBE): 4.06 eV, indirect, from the zone-boundary point k = (0, 1, 0) to Γ. The least direct gap is 4.19 eV, at Γ. Here k is in the reciprocal axes of the conventional cell."]}, "run_times": {"this_calculation": ["The learned potential PET-MAD, first guess at the structure, which DFT may not use (24 atoms): 10 s on 4 vCPUs (Intel Xeon).", "PBE single point (24 atoms, 30 k-points, spin-polarised): 14 s on 4 vCPUs (AMD EPYC).", "PBE single point (24 atoms, 120 k-points): 16 s on 16 vCPUs (AMD EPYC).", "PBE relaxation (24 atoms, 30 k-points, 6 steps): 6 s on 16 vCPUs (AMD EPYC).", "PBE single point with band energies (24 atoms, 30 k-points, bands at 72 k-points): 9 s on 16 vCPUs (AMD EPYC).", "PBE single point with band energies (24 atoms, 30 k-points, bands at 10 k-points): 10 s on 4 vCPUs (AMD EPYC).", "Together these used 11 vCPU-minutes."]}}